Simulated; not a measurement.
{"formula": "Nb3Au2", "space_group": "I4/mmm", "property": "phonon-limited electrical resistivity", "method": {"name": "Harmonic phonons and their coupling to the electrons by linear response in r²SCAN, without spin–orbit coupling, and then the Boltzmann equation, whose result our own script scales to the converged plasma energy", "program": "dft", "known_error": "In our tests it gave 0.35 to 1.6 times the measured resistivities of 37 compounds, and typically 0.85 times."}, "notes": ["The mesh of phonons stands for a supercell 14 Å wide. The electrons' smearing of 0.4 eV, with which the phonons were calculated, can hide a weak charge-density wave. For the sums over the Fermi surface, the phonons and their coupling were interpolated onto a much denser mesh.", "The resistivity that is given without an axis is the inverse of the conductivity's mean over directions, the mean free path is a mean too, and the plasma energy a root mean square.", "Spin–orbit coupling is left out, which may matter with Au.", "In our tests on 20 superconductors, λ in r²SCAN was typically 1.5 times the value inferred from experiment."], "caution": "Some of these results are doubtful; see the notes after them.", "structure": {"cell": {"a": 3.403, "c": 15.278}, "sites": [["Nb", "2a", 0, 0, 0], ["Nb", "4e", 0, 0, 0.3999], ["Au", "4e", 0, 0, 0.1994]], "relaxed_in": "r²SCAN", "starting_structure": "a measured one from the Crystallography Open Database"}, "values": {"resistivity_300K_microohm_cm": 29, "resistivity_by_axis_300K_microohm_cm": {"a": 26, "c": 38}, "resistivity_rise_300K_percent_per_K": 0.36, "resistivity_77K_microohm_cm": 4.4, "resistivity_of_8nm_wire_along_best_of_three_axes_300K_microohm_cm": 38, "current_weighted_mean_free_path_300K_nm": 5.1, "drude_lifetime_300K_fs": 9.3, "electronic_thermal_conductivity_by_wiedemann_franz_300K_W_per_m_K": 26, "plasma_energy_eV": 4.3, "plasma_energy_by_axis_eV": {"a": 4.6, "c": 3.6}, "root_mean_square_fermi_speed_1e6_m_per_s": 0.43, "states_of_both_spins_at_fermi_level_per_eV_per_atom": 0.66, "electron_phonon_coupling_lambda": 0.49, "transport_electron_phonon_coupling": 0.48, "phonon_energy_below_which_half_of_the_transport_coupling_lies_meV": 19, "phonon_energy_below_which_half_of_the_resistivity_at_77K_lies_meV": 14}, "ground_state": {"method": "r²SCAN", "program": "dft", "energy_above_hull_meV_per_atom": 0, "magnetic_order": "none"}, "notes_on_the_results": {"notes": ["In μΩ cm, the resistivity is 1207 times the transport coupling, λ_tr, over the square of the plasma energy in eV, times 0.96 for how fully 300 K excites the phonons, and times 0.96 for the rest: the current favours the states that scatter least, and the bands change within kT of the Fermi level. The rise with temperature and the value at 77 K are by Ziman's formula, which at 77 K lay 10 to 80% above the full Boltzmann equation in our tests.", "The wire is a square one along a, the best of three directions at right angles, whose walls scatter every electron diffusely. Wires in other directions may differ: in our two tests on cubic metals, they gave up to 7% more in NiAl, and about twice as much in ReO₃.", "The mean free path isn't scaled to the converged plasma energy, and its convergence with the mesh for the Fermi surface wasn't checked. With an eighth of the points on the mesh for the Fermi surface, the resistivity comes out 4% lower, and changes by up to 5% along single directions, and the wire's differs by 5%. The full mesh's density of states is within 3% of the converged one. The phonons' own mesh wasn't refined. The phonons were calculated directly at none of the wavevectors that would double the primitive cell, so an instability there could be missed."]}, "run_times": {"this_property": ["r²SCAN single point, 2 runs (5 atoms): 4 s (100 k-points) and 13 s (1,125 k-points) on 4 vCPUs (Intel Xeon).", "r²SCAN relaxation (5 atoms, 512 k-points, 4 steps): 13 s on 4 vCPUs (Intel Xeon Platinum 8259CL).", "r²SCAN DFPT electron–phonon coupling with its ground state, Boltzmann resistivity and Eliashberg equations (5 atoms, 200 k-points, 25-point q-mesh, 5,400-point fine k- and q-mesh): 46 min on 16 vCPUs (AMD EPYC).", "Together these used 12 vCPU-hours."]}}